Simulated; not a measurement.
{"material": "amorphous Ti₇₀Nb₃₀ oxide", "nominal_atomic_percent": {"Nb": 9.52, "O": 68.25, "Ti": 22.22}, "how_its_cells_were_made": "The learned potential PET-MAD-S 1.6 cooled 6 melts of about 104 atoms (starting temperature 3400 to 3700 K) at 74 to 82 K/ps, with its pressure corrected to DFT's, to 45% of their starting temperature, and then to 300 K in a few ps. VASP, in r²SCAN+rVV10 without spin, then relaxed each glass's atoms and volume at 0 K. Springs kept the hot anions from pairing. So fast a quench leaves more disorder than a real glass has, and the composition may really crystallise or unmix.", "cell": "Number 3 of 6. One cell's values scatter about the glass's.", "atoms_in_the_cell": {"Nb": 10, "O": 71, "Ti": 23}, "structure": {"method": "A learned potential's quench, last relaxed in r²SCAN+rVV10 by our DFT code.", "cubic_cell_side_angstrom": 10.867, "positions_angstrom": {"Nb": [[3.57, 2.13, 2.03], [6.03, 3.46, 8.45], [4.04, 7.05, 1.78], [9.77, 1.19, 4.38], [5.62, 4.88, 3.65], [3.36, 4.67, 9.5], [5.62, 10.82, 8.81], [6.88, 5.37, 0.13], [9.17, 4.77, 8.09], [8.65, 8.47, 4.3]], "O": [[1.76, 9.39, 3.1], [7.6, 3.5, 7.22], [4.44, 8.83, 2.69], [10.1, 3.18, 8.66], [1.91, 3.13, 2.06], [6.34, 0.64, 2.1], [6.2, 1.95, 9.47], [1.57, 4.78, 4.41], [3.16, 8.54, 0.66], [10.48, 9.31, 4.33], [7.45, 4.59, 3.51], [7.16, 3.35, 1.1], [2.61, 6.17, 2.44], [8.39, 0.99, 0.3], [0.11, 7.48, 1.87], [3.12, 6.02, 6.35], [6.79, 6.88, 10.04], [1.49, 1.11, 8.08], [9.09, 0.64, 6.26], [4.85, 6.72, 8.42], [9.89, 10.0, 8.55], [10.34, 4.74, 3.08], [7.89, 6.27, 7.65], [2.21, 3.26, 9.99], [8.93, 8.87, 2.4], [3.3, 0.5, 6.46], [10.07, 5.5, 9.53], [1.3, 9.78, 6.51], [9.13, 6.71, 4.39], [9.82, 3.28, 0.69], [5.51, 2.11, 6.91], [5.22, 10.34, 4.99], [0.8, 7.62, 10.24], [8.84, 2.69, 5.07], [10.12, 5.01, 6.45], [4.68, 2.15, 0.64], [3.77, 0.71, 9.12], [2.59, 0.57, 0.92], [9.07, 2.19, 2.7], [3.27, 2.52, 5.07], [8.59, 5.63, 1.05], [0.73, 5.12, 0.63], [3.58, 6.24, 10.84], [3.79, 0.61, 3.15], [5.65, 7.72, 6.25], [7.58, 4.36, 9.43], [6.78, 8.77, 3.85], [4.99, 4.49, 5.29], [5.61, 5.85, 1.56], [8.33, 10.72, 4.07], [5.28, 4.41, 10.09], [7.16, 0.56, 7.63], [0.76, 7.15, 5.29], [4.46, 9.54, 7.92], [3.3, 8.46, 5.33], [6.42, 1.58, 4.68], [5.97, 10.57, 10.53], [7.02, 9.16, 8.42], [4.22, 4.0, 7.94], [4.53, 3.59, 2.84], [4.9, 6.69, 3.72], [1.81, 3.56, 6.85], [2.49, 8.21, 8.12], [9.32, 8.02, 10.5], [10.65, 0.48, 2.7], [0.6, 1.48, 5.12], [10.6, 10.21, 0.63], [8.46, 8.81, 6.17], [2.16, 5.88, 8.9], [0.42, 1.68, 10.59], [1.68, 10.04, 9.61]], "Ti": [[0.15, 3.61, 10.22], [10.6, 9.22, 9.98], [1.39, 8.81, 5.04], [8.5, 10.1, 7.43], [10.66, 5.67, 4.87], [6.58, 10.78, 3.7], [2.51, 7.58, 9.89], [10.21, 6.65, 0.45], [5.04, 8.44, 4.67], [9.97, 1.31, 1.08], [2.9, 4.37, 5.65], [1.84, 1.79, 6.41], [8.68, 3.93, 2.24], [10.64, 9.32, 2.34], [6.6, 7.4, 8.12], [2.61, 10.17, 7.86], [4.63, 1.33, 5.48], [6.65, 1.56, 0.56], [3.09, 9.99, 2.07], [3.86, 7.44, 7.05], [7.57, 1.91, 6.2], [2.08, 1.01, 9.94], [1.25, 4.77, 2.38]]}}, "density": {"method": "The volume that VASP's r²SCAN+rVV10 gave after the learned potential's quench.", "known_error": "It was 4% from the measured density (root mean square) in 45 oxide glasses and dense films.", "g_per_cm3": 4.1}, "thermal_conductivity": {"method": "Calculated by the harmonic theory of Allen and Feldman, in r²SCAN+rVV10 without spin, by our plane-wave PAW DFT code. That relaxed the cell's atoms again at its volume, to 0.003 eV/Å, and found its force constants by perturbation theory, at 500 eV and Γ. They were interpolated to 4×4×4 wavevectors, with the long-ranged forces of the Born charges. A mode's diffusivity sums its couplings to the others by the heat flux, and we gave that sum's delta function a Gaussian's standard deviation of 1.1 meV, which is four spacings of the lower half of the modes. The modes have Bose–Einstein statistics, and the structure is frozen at every temperature. Anharmonicity, the long free paths of sound waves, any electrons' heat and a film's interfaces are left out.", "known_error": "It usually reads low, and it failed its check on films. For about 55 bulk oxide glasses at room temperature, it gave a median 0.8 of the measured value, and 0.65 to 1.1 for eight in ten. About a quarter of those were measured as diffusivities, which we multiplied by our own heat capacities. For 19 oxide and nitride films the median was 0.8 too, but that range was 0.5 to 1.6, and it predicted the changes between one laboratory's films no better than assuming none. In–Zn and In–Ga–Zn oxides read 0.45 to 0.75, and no oxide of Hf or Zr could be checked. Other temperatures are nearly unchecked, and the cold values can be much lower still, as Si₃N₄'s was at 100 K.", "at_300_k_w_per_m_k": 1.02, "along_x_y_and_z_at_300_k_w_per_m_k": [1.02, 1.04, 1.01], "by_temperature_w_per_m_k": {"100 K": 0.474, "150 K": 0.682, "200 K": 0.833, "250 K": 0.943, "300 K": 1.02, "400 K": 1.13, "500 K": 1.19, "600 K": 1.22}}, "dielectric_response": {"method": "Perturbation theory in r²SCAN+rVV10 by our DFT code, on a shifted 2×2×2 mesh, with the ions' part from the harmonic modes at Γ. One soft mode can dominate that part in a cell.", "known_error": "These weren't themselves checked against measurements. In 356 oxide cells both constants were a median 2% above those of a method in VASP, whose static constant erred by about 25% against measured oxides. That one was 1.6 to 1.8 times too high for five of nine films with much La or Zr, and only 0.4 to 0.6 of the four highest measured constants, those of Nb₂O₅, SrTa₂O₆, LaLuO₃ and a bismuth borate.", "electronic_dielectric_constant": 5.17, "static_dielectric_constant": 26.8, "mean_born_charges_e": {"Nb": 6.04, "O": -2.57, "Ti": 5.32}}, "run_times": ["r²SCAN+rVV10 relaxation, perturbation theory with a field and Allen–Feldman sums in our DFT code (104 atoms): 704 s on 16 vCPUs (AMD EPYC)."]}